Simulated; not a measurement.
{"material": "amorphous Si₇₀La₂₁B₉ oxynitride with 41% N", "family": "silicate glasses and oxynitrides", "design": {"base": "Si", "second": "B", "second_percent": 9, "third": "La", "third_percent": 21, "fourth": null, "fourth_percent": 0, "nitrogen": 41}, "nominal_atomic_percent": {"B": 3.55, "La": 8.28, "N": 24.83, "O": 35.73, "Si": 27.61}, "method": "The learned potential PET-MAD-S 1.6 cooled 6 melts of about 101 atoms (starting temperature 3700 to 4500 K) at 100 to 120 K/ps, with its pressure corrected to DFT's, to 45% of their starting temperature, and then to 300 K in a few ps. r²SCAN+rVV10 then relaxed each glass's atoms and volume at 0 K. Springs kept the hot anions from pairing. So fast a quench leaves more disorder than a real glass has, and the composition may really crystallise or unmix. VASP then calculated the cells in r²SCAN+rVV10 at one k-point, without spin. A cell counts as relaxed if no force is over 0.15 eV/Å. A learned potential proposes how the ions follow a strain or a field, and directions in which it slides are pinned. That can leave one cell's modulus a fifth too high. The moduli are Voigt's averages, an upper bound. Neighbours are counted within 1.32 times the cation's usual distance to its three nearest anions, and their means are over the cations. The mean bond length averages each kind of bond's median. The formation energy is from the elements' crystals and molecules, whose runs had their own cutoff and k-meshes, with no correction. ε∞ and the Born charges are plain r²SCAN's. The spectrum is VASP's r²SCAN+U, with a U of 3 eV on La's 4f shell, in Dudarev's form. It is of independent electrons on a 2×2×2 mesh, with the empty bands raised by HSE06's shift from r²SCAN+U's levels. Tauc's line is fitted where α is 30,000 to 200,000 per cm, and no gap is given where it ends well below the cells' lowest transitions. The index is at 633 nm, from ε∞ in a finite field, with that spectrum's dispersion.", "check_against_measurements": {"summary": "Against measurements on dense films and bulk glasses of oxides and oxynitrides, this method's mean error, and its root-mean-square error in a change, were: density 1% low and 5% (45 cases); Young's modulus 18% low and 21% (29 cases); index 1% high and 3% (34 cases); dielectric constant κ 3% low and 37% (76 cases); Tauc gap 13% low and 23% (31 cases, and 1 with no value). Over amorphous materials of all sorts, they were 1% high and 2% for 50 bond lengths, and 1% high and 13% for 53 coordination numbers. No formation energy or thermal conductivity was compared. Those cases had no U on La, so the Tauc gap and the index with it haven't been compared with measurements.", "properties": {"density": {"bar": "met", "least_change_taken_as_resolved": "12%"}, "Young's modulus": {"bar": "missed, with an error in a change of 21% (23% among films), against a bar of 11% and 64% for predicting no change", "least_change_taken_as_resolved": "26%"}, "refractive index": {"bar": "missed, with an error in a change of 4.1% among films, against a bar of 3.5% and 19% for predicting no change", "least_change_taken_as_resolved": "7%"}, "dielectric constant κ": {"bar": "missed, with an error in a change of 37% (45% among films), against a bar of 15% and 90% for predicting no change", "least_change_taken_as_resolved": "57%"}, "Tauc gap": {"bar": "missed, with an error in a change of 23%, against a bar of 9% and 39% for predicting no change", "least_change_taken_as_resolved": "26%"}, "mean bond length": {"bar": "missed, with an error in a change of 2.7% among films, against a bar of 2% and 22% for predicting no change", "least_change_taken_as_resolved": "4%"}, "mean coordination number": {"bar": "missed, with an error in a change of 13% (15% among films), against a bar of 10% and 69% for predicting no change", "least_change_taken_as_resolved": "17%"}}}, "density_g_per_cm3": {"mean": 3.682, "standard_error": 0.027, "cells": 6}, "youngs_modulus_gpa": {"mean": 107.711, "standard_error": 5.432, "cells": 6}, "refractive_index": {"mean": 1.854, "standard_error": 0.003, "cells": 4}, "static_dielectric_constant": {"mean": 10.481, "standard_error": 0.781, "cells": 4}, "tauc_gap_ev": {"mean": 4.69, "standard_error": 0.134, "cells": 4}, "mean_coordination": {"mean": 4.515, "standard_error": 0.046, "cells": 6}, "mean_bond_length_angstrom": {"mean": 1.952, "standard_error": 0.011, "cells": 6}, "formation_energy_ev_per_atom": {"mean": -2.287, "standard_error": 0.013, "cells": 6}, "reuss_lower_bound_on_youngs_modulus_gpa": 93.274, "neighbours": {"B": {"N": {"number": 1.818, "median_distance_angstrom": 1.435}, "O": {"number": 1.136, "median_distance_angstrom": 1.415}}, "La": {"N": {"number": 2.38, "median_distance_angstrom": 2.595}, "O": {"number": 4.54, "median_distance_angstrom": 2.563}}, "N": {"B": {"number": 0.267, "median_distance_angstrom": 1.435}, "La": {"number": 0.793, "median_distance_angstrom": 2.595}, "Si": {"number": 2.2, "median_distance_angstrom": 1.717}}, "O": {"B": {"number": 0.115, "median_distance_angstrom": 1.415}, "La": {"number": 1.046, "median_distance_angstrom": 2.563}, "Si": {"number": 1.558, "median_distance_angstrom": 1.645}}, "Si": {"N": {"number": 1.976, "median_distance_angstrom": 1.717}, "O": {"number": 2.024, "median_distance_angstrom": 1.645}}}, "spectrum": {"note": "Near and below the gap it includes the defect states that so fast a quench leaves.", "photon_energy_ev": [3.7, 4.2, 4.7, 5.2, 5.7, 6.2, 6.7, 7.2, 7.7], "epsilon_2": [0.0, 0.003, 0.047, 0.193, 0.437, 0.875, 1.39, 1.853, 2.307]}, "notes_on_the_results": {"remarks": ["HSE06's highest filled and lowest empty levels at Γ, which may be a defect's, lie 4.53, 4.30, 4.26, 4.33 eV apart in the cells. It puts the six levels on each side of the gap 0.98 eV further apart, on average, than r²SCAN+U does.", "Tauc's line is fitted to the cells' mean r²SCAN+U spectrum of independent electrons, raised by that much, where α is 30,000 to 200,000 cm⁻¹. α first reaches 10,000 cm⁻¹ at 4.85 eV and 100,000 cm⁻¹ at 6.05 eV.", "The cells' own indices are 1.845, 1.856, 1.855, 1.861, and those cells' mean density is 3.668 g/cm³."]}, "run_times": ["melt and quench on the learned potential PET-MAD-S 1.6 (with VASP's single points, to correct its pressure), 6 runs (99 to 104 atoms): 4,836 to 9,850 s each on 4 vCPUs (AMD EPYC, Intel Xeon).", "r²SCAN+rVV10 relaxation in VASP, 6 runs (99 to 104 atoms): 398 to 1,307 s each on 16 vCPUs (AMD EPYC).", "r²SCAN response to a field in VASP, 4 runs (99 to 104 atoms): 1,143 to 3,416 s each on 16 vCPUs (AMD EPYC, Intel Xeon).", "r²SCAN+rVV10 force constants in VASP, 4 runs (99 to 104 atoms): 534 to 1,429 s each on 16 vCPUs (AMD EPYC, Intel Xeon).", "r²SCAN+rVV10 elastic constants in VASP, 6 runs (99 to 104 atoms): 1,136 to 1,388 s each on 16 vCPUs (AMD EPYC, Intel Xeon).", "HSE06 levels in VASP, 4 runs (99 to 104 atoms): 114 to 278 s each on 16 vCPUs (AMD EPYC, Intel Xeon).", "r²SCAN+U levels in VASP, 4 runs (99 to 104 atoms): 196 to 335 s each on 4 vCPUs (AMD EPYC, Intel Xeon).", "r²SCAN+U optical spectrum in VASP, 4 runs (99 to 104 atoms): 458 to 842 s each on 16 vCPUs (AMD EPYC, Intel Xeon)."]}